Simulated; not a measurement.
{"formula": "Y12Co6Sb", "space_group": "Im-3", "property": "relaxed structure and formation energy", "method": {"name": "r²SCAN", "program": "dft", "known_error": "On magnetic metals in our tests, it missed measured formation enthalpies by 0.08 eV per atom and volumes by 2% on average. Its competing phases and elements may have used any of our builds. Put on one zero, their energies agreed within 0.13 meV per atom in nine of ten, but about one magnetic run in fifty ended in another state."}, "notes": ["A learned potential took the relaxation's first steps, and DFT finished it. No distortion of lower symmetry was looked for, except any that an order of spins or orbitals brings, so the crystal may be unstable against one.", "The values with spin–orbit coupling rest on a further run, with no atom moved and the spins started along c. All the others leave it out.", "The hull is built from a list of measured and predicted phases of these elements, in the same method. Most of those were relaxed by a learned potential and then loosely by DFT, which in a few left the potential's cell as it was.", "In our tests the cohesive energies of 22 transition metals missed by 0.4 eV per atom on average, and a compound carries its elements' errors in proportion.", "The states at the Fermi level are averaged over about 0.1 eV.", "The formation energy is relative to hcp Y (ferromagnetic in r²SCAN, unlike the real metal; the moments lower that metal by about 40 meV per Y atom), ferromagnetic fcc Co (lower in r²SCAN than its usual form) and rhombohedral Sb.", "Our list of phases has no other structure of this formula, so none was compared.", "r²SCAN puts the magnetic metals Cr, Fe and Co too low in energy beside many of their compounds, so one that has been made can seem unstable, most of all where that element is among its competing phases. In our tests, the formation energies of CoSb, Co₂P, Zr₂Co, HfCo₂, FeGe, FeSi and Cr₃Si lay about 0.1 to 0.2 eV per atom above measured ones, but those of Pt's alloys with Cr or Fe (CrPt₃, FePt, FePt₃ and Fe₃Pt) lay about as far below.", "r²SCAN can give a metal moments that are too large, or that the real one lacks, and can choose the wrong order."], "structure": {"cell": {"a": 9.729}, "sites": [["Y", "24g", 0, 0.1946, 0.3036], ["Co", "12e", 0.1109, 0, 0.5], ["Sb", "2a", 0, 0, 0]], "relaxed_in": "r²SCAN", "before_relaxation": {"source": "a calculated one from the Alexandria database", "space_group": "Im-3", "cell": {"a": 9.712}, "sites": [["Y", "24g", 0, 0.1962, 0.3041], ["Co", "12e", 0.112, 0, 0.5], ["Sb", "2a", 0, 0, 0]]}}, "values": {"formation_energy_eV_per_atom": -0.218, "energy_above_hull_meV_per_atom": 16, "cohesive_energy_eV_per_atom": 4.45, "band_gap_eV": 0.0, "states_at_fermi_level_per_eV_per_atom": 0.52, "unenhanced_sommerfeld_coefficient_mJ_per_K2_per_mol_of_atoms": 1.24, "density_g_per_cm3": 5.56, "volume_Å3_per_atom": 24.23, "magnetic_order": "ferrimagnetic", "kind_of_order_is_decided_in_this_method": true, "net_moment_μB_per_formula_unit": 1.12, "formation_energy_with_spin_orbit_eV_per_atom": -0.219, "band_gap_with_spin_orbit_eV": 0.0, "states_at_fermi_level_with_spin_orbit_per_eV_per_atom": 0.53, "dimensions_of_bonding": 3, "is_polar": false, "nearest_neighbours_Å": {"Co–Co": 2.16, "Y–Co": 2.69, "Y–Sb": 3.51}, "neighbours": {"Y": "3 Co (1 at 2.69 and 2 at 2.90 Å), 1 Sb at 3.51 Å and 8 Y (4 at 3.53 and 4 at 3.67 Å) [1 more Co at 3.51 Å]", "Co": "1 Co at 2.16 Å and 6 Y (2 at 2.69 and 4 at 2.90 Å)", "Sb": "12 Y at 3.51 Å [icosahedron]"}, "lowest_mixture_of_other_formulas": [{"formula": "Y12Co5Sb", "space_group": "Immm", "share_of_atoms": 0.758, "formation_energy_eV_per_atom": -0.234, "structure_is_from": "Alexandria"}, {"formula": "YCo", "space_group": "R-3m", "share_of_atoms": 0.2, "formation_energy_eV_per_atom": -0.116, "structure_is_from": "the Materials Project"}, {"formula": "Y5CoSb2", "space_group": "Pnma", "share_of_atoms": 0.042, "formation_energy_eV_per_atom": -0.781, "structure_is_by_analogy": true}], "energy_above_that_mixture_meV_per_atom": 16}, "notes_on_the_results": {"notes": ["The relaxed crystal is itself among the listed phases, one from Alexandria."]}, "run_times": {"relaxation_and_ground_state": ["The learned potential PET-OMat, first guess at the structure, which DFT may not use (19 atoms): 10 s on 4 vCPUs (AMD EPYC).", "r²SCAN single point, 3 runs (19 atoms): from 15 s (3×3×3 k-mesh, spin-polarised) to 23 s (6×6×6 k-mesh) on 4 vCPUs (Intel Xeon), summing to 53 s.", "r²SCAN single point, 10 runs (spin-polarised): from 22 s (19 atoms, 5×5×5 k-mesh, light settings) to 2.9 min (38 atoms, 108 k-points) on 16 vCPUs, summing to 8.5 min.", "r²SCAN relaxation, 4 runs: from 8 s (19 atoms, 5×5×5 k-mesh, 5 steps) to 56 s (38 atoms, 54 k-points, spin-polarised, 4 steps) on 16 vCPUs, summing to 2.4 min.", "r²SCAN single point with band energies, 2 runs (19 atoms, 6×6×6 k-mesh, spin-polarised): 58 s (bands at 35 k-points) and 96 s (bands at 45 k-points) on 16 vCPUs (Intel Xeon).", "r²SCAN single point with density of states (19 atoms, 4×4×4 k-mesh, 8×8×8 k-mesh for the density of states, spin-polarised): 34 s on 16 vCPUs (Intel Xeon).", "r²SCAN+SOC single point with density of states (19 atoms, 4×4×4 k-mesh, 8×8×8 k-mesh for the density of states): 2.8 min on 16 vCPUs (Intel Xeon).", "Together these used 4.6 vCPU-hours."]}}